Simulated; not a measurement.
{"formula": "La2Cu4AgGa3", "space_group": "P-4m2", "property": "plasma frequency and Fermi velocity", "method": {"name": "r²SCAN", "program": "The DFT code and BoltzTraP2 26.3.1", "known_error": "In our tests on 28 metals, its plasma frequencies missed the measured ones by 13% in the median and were mostly too high, most of all in the magnets Fe and FeSn, at 1.7 and 2.6 times the measured."}, "notes": ["BoltzTraP2 interpolated the bands from 680 irreducible k-points. The sums over the Fermi surface are at 300 K, without spin–orbit coupling. The plasma frequency is Drude's, unscreened. All electrons are taken to have one mean free path λ, which isn't calculated. Correlations that make electrons heavier are left out."], "values": {"plasma_frequency_eV": 4.02, "rms_fermi_velocity_1e5_m_per_s": 4.62, "resistivity_times_mean_free_path_1e-16_ohm_m2": 15.3, "lowest_plasma_frequency_eV": 3.21, "highest_plasma_frequency_eV": 4.37, "resistivity_times_mean_free_path_along_best_axis_1e-16_ohm_m2": 12.8, "resistivity_times_mean_free_path_along_worst_axis_1e-16_ohm_m2": 24.9}, "structure": {"cell": {"a": 4.345, "c": 9.896}, "sites": [["La", "2g", 0, 0.5, 0.2434], ["Cu", "1a", 0, 0, 0], ["Cu", "1b", 0.5, 0.5, 0], ["Cu", "2g", 0, 0.5, 0.6344], ["Ag", "1c", 0.5, 0.5, 0.5], ["Ga", "1d", 0, 0, 0.5], ["Ga", "2g", 0, 0.5, 0.8793]], "relaxed_in": "r²SCAN", "starting_structure": "a calculated one from the Alexandria database"}, "ground_state": {"method": "r²SCAN", "program": "dft", "energy_above_hull_meV_per_atom": 46, "magnetic_order": "none"}, "notes_on_the_results": {"notes": ["The plasma frequency is 4.37 eV in the ab plane and 3.21 along c, with a root mean square of 4.02. On their own k-mesh, these sums have 0.54 states per eV and atom at the Fermi level.", "The resistivity times λ is 12.8 × 10⁻¹⁶ Ω m² in the ab plane and 24.9 along c, with a harmonic mean of 15.3."]}, "run_times": {"this_property": ["r²SCAN single point with band energies (10 atoms, 256 k-points, bands at 50 k-points): 33 s on 4 vCPUs (AMD EPYC).", "r²SCAN single point with band energies, 6 runs (10 atoms, 256 k-points): from 17 s (bands at 126 k-points) to 36 s (bands at 680 k-points) on 16 vCPUs (AMD EPYC), summing to 2.9 min.", "BoltzTraP2, band interpolation and Boltzmann transport, 4 runs (10 atoms, 8 bands): from 6 s (50 irreducible k-points) to 8 s (680 irreducible k-points) on 4 vCPUs (Intel Xeon), summing to 27 s.", "Together these used 50 vCPU-minutes."]}}